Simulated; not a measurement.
{"formula": "SrAs2O6", "space_group": "P6_3/mcm", "property": "effective masses", "method": {"name": "r²SCAN without spin–orbit coupling or phonons, as the bare bands' conductivity masses, averaged over each edge's carriers at 300 K", "program": "The DFT code and BoltzTraP2 26.3.1", "known_error": "We have no test on bands as narrow as its holes', whose masses depend strongly on the functional, and whose real carriers often hop as small polarons, while in our tests the electrons' masses of 12 semiconductors were 8% off HSE06's."}, "notes": ["A carrier's mass is the harmonic mean over directions.", "The distance to the next band is the least at one k-point, among the states within 0.1 eV of the edge.", "The remaining notes are on the crystal's structure and ground state.", "The gap in r²SCAN is typically 20 to 30% too narrow, by our tests."], "structure": {"cell": {"a": 4.868, "c": 10.926}, "sites": [["Sr", "2a", 0, 0, 0.25], ["As", "4d", "1/3", "2/3", 0], ["O", "12k", 0.3826, 0, 0.0949]], "relaxed_in": "r²SCAN", "starting_structure": "a calculated one from the Materials Project"}, "values": {"electron_mass_mₑ": 0.5, "electron_masses_by_direction_mₑ": {"in the ab plane": 0.45, "along c": 0.62}, "electron_density_of_states_mass_mₑ": 0.49, "effective_density_of_conduction_states_at_300_K_per_cm3": 8.7e+18, "conduction_bottom_at": "Γ", "distance_to_the_next_conduction_band_eV": 0.64, "hole_mass_mₑ": 5.1, "hole_masses_by_direction_mₑ": {"in the ab plane": 9.8, "along c": 2.6}, "hole_density_of_states_mass_mₑ": 14, "effective_density_of_valence_states_at_300_K_per_cm3": 1.3e+21, "valence_top_at": "K", "distance_to_the_next_valence_band_eV": 0.0}, "ground_state": {"method": "r²SCAN", "program": "dft", "energy_above_hull_meV_per_atom": 0, "magnetic_order": "none"}, "run_times": {"this_property": ["r²SCAN single point with band energies (18 atoms, 75 k-points, bands at 36 k-points): 8 s on 4 vCPUs (AMD EPYC).", "r²SCAN single point with band energies, 4 runs (18 atoms, 75 k-points): from 9 s (bands at 226 k-points) to 17 s (bands at 320 k-points) on 16 vCPUs (AMD EPYC), summing to 53 s.", "BoltzTraP2, band interpolation and Boltzmann transport (18 atoms, 10 bands, 411 irreducible k-points): 4 s on 4 vCPUs (AMD EPYC).", "Together these used 15 vCPU-minutes."]}}